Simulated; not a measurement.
{"subject": "A step of wet etching: the Ge–O bond of Ge(OGeH₃)(OH)₂–OGeH₃, attacked in water by water, with 3 further water molecules", "context": "The cluster is a free molecule that stands for one site of GeO₂, with no lattice to hold it. The etchant is met in rinses and every aqueous bath. Clusters and etchants are crossed systematically, so this needn't be a workable etch, and one step's rate isn't a film's etch rate.", "cluster_smiles": "[OH][Ge:1]([OH])([O][GeH3])[O:2][GeH3]", "etchant_smiles": "[OH2:3]", "numbered_atoms": "1 is the centre, 2 leaves it, and 3 or an atom like it attacks. Protons on N, O, S and halogens are free to move, so the names are of the starting forms.", "total_charge": 0, "method": {"search": "A learned potential (OrbMol-v2), with a correction for the solvent that we fitted to DFT, searched at random for the complexes, intermediates and saddles, with protons passing directly or by way of the other molecules. It kept only paths on which the named etchant breaks the named bond, though a water may bind the centre too, and which leave the cluster's other bonds whole. So an attack by another of the molecules, on another bond or on a capping group may be faster. Most of that search ran on a quicker network that we taught to copy the potential, which then refined the lowest. All structures are closed shells, so no path by way of radicals, or of the solid's own electrons and holes, was searched.", "structures_and_vibrations": "B3LYP-D4 in PySCF, in a C-PCM continuum of water with SMD's radii (but at least 2 Å for metals), then converged the lowest candidates, followed each saddle downhill to both its ends by relaxations in short steps, and gave the vibrations, by differences of its forces. Its basis is def2-SVP on H to F, and def2-TZVP on heavier atoms without the main groups' f functions, with diffuse functions on N, chalcogens and halogens. Every structure, vibration and energy here is from DFT or beyond. ", "energies": "Final energies are single points by PySCF, in the def2-TZVPD basis with density fitting, in SMD's continuum of water at 25 °C, with SMD18's radii for Br and I and at least 2 Å for each metal. Elements past Kr have def2's scalar-relativistic core potentials, and there is no other relativity, no spin–orbit coupling and no counterpoise correction. The second continuum is C-PCM, with 1.2 times the van der Waals radii (1.32 Å for H, and at least 2.4 Å for metals) and no surface tensions. The values in a vacuum are on the same structures. There most ions with two or more negative charges don't bind their last electrons, which only the basis holds in. CCSD(T) is a composite estimate of its basis limit in a vacuum, with ωB97M-V's solvation energy added: Hartree–Fock in quadruple zeta, MP2's correlation extrapolated from triple and quadruple zeta (both by PySCF), and Psi4's DLPNO-CCSD(T) less its local MP2 in triple zeta, with its normal cut-offs, but for a tight one on pairs and looser ones on triples. The bases are jun-cc-pV(n+d)Z for H, B to F and Al to Cl, cc-pwCVnZ for the d block, and aug-cc-pwCVnZ less its highest diffuse shell for the heavier p block, with core potentials from Cu on. The d block's outer cores and the heavier p block's d shells are correlated, and other cores are frozen. On 14 small reactions of ours, the local approximation was 0.014 eV (0.6% of their mean size) from canonical CCSD(T) on average, and at most 0.04 eV (3%), and bound every complex a little too weakly.", "charges_and_bond_orders": "Charges, Wiberg's bond orders (both in intrinsic atomic orbitals) and frontier levels are ωB97M-V's in SMD. Atoms are numbered by their lines in that point's own structure, and angles are in degrees.", "free_energies": "A free energy adds to each method's energy the zero-point and thermal terms of a rigid rotor and harmonic oscillator, with Grimme's free-rotor entropy for soft modes, at 1 mol/L. Each state is the lowest arrangement that was found for it, with no symmetry number or entropy of conformers, so values are for one bond. Changes of conformer and of hydrogen bonds, the moves of protons away from an intermediate's centre or within the reactants' and products' complexes, and a metal's uptake of water are all taken to be fast.", "barriers_and_rates": "The barrier is the largest rise in free energy along the path, from the separate reactants, their complex, or any intermediate that is reached before that rise's top. B3LYP-D4, with estimated thermal terms, judges which minima off the path are so reached. But where such a minimum seemed deep enough to raise the barrier, and its way in lay within about 30 kJ/mol of that top, ωB97M-V at 25 °C settles it for all methods. Every method's barrier is along the path that is lowest by ωB97M-V, which needn't be its own lowest. Rates are Eyring's, with no tunnelling or recrossing. The continuum is that of pure water at 25 °C at every temperature, which is a rough stand-in for a hot or concentrated bath, and its own entropy is counted in the energy. Bringing molecules together costs a gas's entropy here, so a barrier from the separate reactants probably grows too fast with temperature, by roughly 15 kJ/mol in 100 K, and these rates give no reliable activation energy."}, "known_errors": "These calculations missed their check against measurements, in every method. On 31 measured rates of molecules in water, ωB97M-V's barriers are 13 kJ/mol (17%) off on average, which is over a hundredfold in rate. It orders 49 of 53 clearly different pairs of molecules' rates rightly, but its differences are about as far off as the measured ones are large. Against 19 etch rates of Si, Ge and their compounds, each taken as one site's barrier, it's 27 kJ/mol (30%) off, and orders only 16 of 21 clear pairs rightly, so it doesn't predict selectivities. Its 22 activation energies are 30 kJ/mol (51%) too low on average. No molecule tested an oxidation, fluoride's attack on Si, or any bond of Si or Ge but Si–O, and nothing tested HfO₂, ZrO₂, a low-k film or any III–V compound but AlN. In our own tests, three new searches in place of the one, with an earlier and less thorough way of following them up, moved 102 barriers by 4 kJ/mol (6%) on average, 13 of them by over 10, and by at most 26. Converging and vibrating the structures again in a triple-zeta basis on every atom moved 21 smaller cases' barriers by 1.2 kJ/mol (1.4%) on average, and by at most 4. The forces leave out the grid's response. Adding it, on a finer grid, moved 34 structures' free energies by 0.3 kJ/mol on average (0.4% of a typical barrier), and by at most 3.", "separate_reactants": {"about": "The zero of every level is the cluster alone at 1 mol/L, and the etchant together with its waters at 13.8 mol/L, which is pure water's 55.3 shared among such clusters, each in the continuum.", "cluster": {"centre": "Ge2", "centre's_charge": 1.76, "centre's_neighbours": [{"atoms": "Ge2–O6", "group": "O(Ge), which leaves", "length_ang": 1.757, "bond_order": 0.79, "charge": -0.94, "hydrogen_bonds_accepted": 0}, {"atoms": "Ge2–O1", "group": "OH", "length_ang": 1.782, "bond_order": 0.76, "charge": -0.87, "hydrogen_bonds_accepted": 0, "angle_from_the_leaving_atom": 114}, {"atoms": "Ge2–O3", "group": "OH", "length_ang": 1.782, "bond_order": 0.76, "charge": -0.87, "hydrogen_bonds_accepted": 0, "angle_from_the_leaving_atom": 103}, {"atoms": "Ge2–O4", "group": "O(Ge)", "length_ang": 1.758, "bond_order": 0.8, "charge": -0.94, "hydrogen_bonds_accepted": 0, "angle_from_the_leaving_atom": 114}], "highest_filled_eV": -10.686, "lowest_empty_eV": 0.555}, "etchant_with_its_waters": {"molecules": "4 H₂O", "highest_filled_eV": -11.552}}, "mechanism": "associative: the centre takes a new group, and the bond breaks afterwards", "lowest_path_found": [{"point": "the reactants' complex", "molecules": "Ge₃H₈O₄ + 4 H₂O", "free_energy_at_25_C_kJ_per_mol": {"ωB97M-V": 13.5, "PBE0-D3(BJ)": 8.9, "r²SCAN-D4": 7.6, "LC-ωPBE-D3(BJ)": 15.5, "ωB97M-V in C-PCM": 16.6}, "energy_without_thermal_terms_by_ωB97M-V_kJ_per_mol": -46.4, "centre": "Ge2", "centre's_charge": 1.75, "centre's_neighbours": [{"atoms": "Ge2–O6", "group": "O(Ge), which leaves", "length_ang": 1.781, "bond_order": 0.73, "charge": -0.92, "hydrogen_bonds_accepted": 1}, {"atoms": "Ge2–O1", "group": "OH", "length_ang": 1.771, "bond_order": 0.79, "charge": -0.9, "hydrogen_bonds_accepted": 0, "angle_from_the_leaving_atom": 108}, {"atoms": "Ge2–O3", "group": "OH", "length_ang": 1.773, "bond_order": 0.78, "charge": -0.9, "hydrogen_bonds_accepted": 0, "angle_from_the_leaving_atom": 111}, {"atoms": "Ge2–O4", "group": "O(Ge)", "length_ang": 1.755, "bond_order": 0.81, "charge": -0.94, "hydrogen_bonds_accepted": 0, "angle_from_the_leaving_atom": 111}]}, {"point": "saddle 1", "what": "Between the two ends of its descents, Ge2–O8 forms.", "unstable_mode_per_cm": "65i", "that_mode_mostly_changes": ["Ge2–O8"], "free_energy_at_25_C_kJ_per_mol": {"ωB97M-V": 32.3, "PBE0-D3(BJ)": 35.2, "r²SCAN-D4": 28.5, "LC-ωPBE-D3(BJ)": 37.4, "ωB97M-V in C-PCM": 33.1}, "energy_without_thermal_terms_by_ωB97M-V_kJ_per_mol": -25.7, "note": "By ωB97M-V, with the thermal terms, it lies under a neighbouring minimum, and so is no barrier from that side.", "centre": "Ge2", "centre's_charge": 1.73, "centre's_neighbours": [{"atoms": "Ge2–O6", "group": "O(Ge), which leaves", "length_ang": 1.788, "bond_order": 0.73, "charge": -0.95, "hydrogen_bonds_accepted": 0}, {"atoms": "Ge2–O1", "group": "OH", "length_ang": 1.791, "bond_order": 0.74, "charge": -0.83, "hydrogen_bonds_accepted": 1, "angle_from_the_leaving_atom": 101}, {"atoms": "Ge2–O3", "group": "OH", "length_ang": 1.786, "bond_order": 0.76, "charge": -0.87, "hydrogen_bonds_accepted": 0, "angle_from_the_leaving_atom": 101}, {"atoms": "Ge2–O4", "group": "O(Ge)", "length_ang": 1.777, "bond_order": 0.74, "charge": -0.92, "hydrogen_bonds_accepted": 1, "angle_from_the_leaving_atom": 104}, {"atoms": "Ge2–O8", "group": "OH₂", "length_ang": 2.47, "bond_order": 0.17, "charge": -0.76, "hydrogen_bonds_accepted": 0, "angle_from_the_leaving_atom": 175}]}, {"point": "intermediate 1", "what": "an adduct", "molecules": "Ge₃H₁₀O₅ + 3 H₂O", "free_energy_at_25_C_kJ_per_mol": {"ωB97M-V": 32.7, "PBE0-D3(BJ)": 34.9, "r²SCAN-D4": 26.0, "LC-ωPBE-D3(BJ)": 37.6, "ωB97M-V in C-PCM": 32.2}, "energy_without_thermal_terms_by_ωB97M-V_kJ_per_mol": -28.5, "centre": "Ge2", "centre's_charge": 1.72, "centre's_neighbours": [{"atoms": "Ge2–O6", "group": "O(Ge), which leaves", "length_ang": 1.811, "bond_order": 0.68, "charge": -0.96, "hydrogen_bonds_accepted": 0}, {"atoms": "Ge2–O1", "group": "OH", "length_ang": 1.802, "bond_order": 0.71, "charge": -0.83, "hydrogen_bonds_accepted": 1, "angle_from_the_leaving_atom": 97}, {"atoms": "Ge2–O3", "group": "OH", "length_ang": 1.796, "bond_order": 0.74, "charge": -0.88, "hydrogen_bonds_accepted": 0, "angle_from_the_leaving_atom": 97}, {"atoms": "Ge2–O4", "group": "O(Ge)", "length_ang": 1.789, "bond_order": 0.72, "charge": -0.92, "hydrogen_bonds_accepted": 1, "angle_from_the_leaving_atom": 100}, {"atoms": "Ge2–O8", "group": "OH₂", "length_ang": 2.206, "bond_order": 0.28, "charge": -0.72, "hydrogen_bonds_accepted": 0, "angle_from_the_leaving_atom": 175}], "imaginary_modes_counted_as_real_per_cm": ["21i"]}, {"point": "saddle 2", "what": "Between the two ends of its descents, H20 moves from O8 to O11 and H27 moves from O11 to O10.", "unstable_mode_per_cm": "651i", "that_mode_mostly_changes": ["O10–H27", "O11–H27"], "free_energy_at_25_C_kJ_per_mol": {"ωB97M-V": 63.2, "PBE0-D3(BJ)": 55.9, "r²SCAN-D4": 40.1, "LC-ωPBE-D3(BJ)": 62.6, "ωB97M-V in C-PCM": 63.4}, "energy_without_thermal_terms_by_ωB97M-V_kJ_per_mol": 5.4, "note": "By ωB97M-V, with the thermal terms, it lies under a neighbouring minimum, and so is no barrier from that side.", "centre": "Ge2", "centre's_charge": 1.7, "centre's_neighbours": [{"atoms": "Ge2–O6", "group": "O(Ge), which leaves", "length_ang": 1.858, "bond_order": 0.61, "charge": -0.97, "hydrogen_bonds_accepted": 0}, {"atoms": "Ge2–O1", "group": "OH", "length_ang": 1.833, "bond_order": 0.66, "charge": -0.85, "hydrogen_bonds_accepted": 1, "angle_from_the_leaving_atom": 92}, {"atoms": "Ge2–O3", "group": "OH", "length_ang": 1.82, "bond_order": 0.71, "charge": -0.89, "hydrogen_bonds_accepted": 0, "angle_from_the_leaving_atom": 90}, {"atoms": "Ge2–O4", "group": "O(Ge)", "length_ang": 1.823, "bond_order": 0.66, "charge": -0.92, "hydrogen_bonds_accepted": 1, "angle_from_the_leaving_atom": 94}, {"atoms": "Ge2–O8", "group": "OH", "length_ang": 1.931, "bond_order": 0.52, "charge": -0.84, "hydrogen_bonds_accepted": 1, "angle_from_the_leaving_atom": 175}], "other_changing_bonds": [{"atoms": "O8–H20", "length_ang": 1.445, "bond_order": 0.24}, {"atoms": "O10–H27", "length_ang": 1.243, "bond_order": 0.39}, {"atoms": "O11–H20", "length_ang": 1.058, "bond_order": 0.6}, {"atoms": "O11–H27", "length_ang": 1.18, "bond_order": 0.45}], "other_imaginary_modes_counted_as_real_per_cm": ["9i"]}, {"point": "intermediate 2", "what": "an adduct", "molecules": "Ge₃H₉O₅⁻ + H₃O⁺ + 2 H₂O", "free_energy_at_25_C_kJ_per_mol": {"ωB97M-V": 66.2, "PBE0-D3(BJ)": 61.0, "r²SCAN-D4": 47.1, "LC-ωPBE-D3(BJ)": 67.4, "ωB97M-V in C-PCM": 67.5}, "energy_without_thermal_terms_by_ωB97M-V_kJ_per_mol": -0.3, "centre": "Ge2", "centre's_charge": 1.7, "centre's_neighbours": [{"atoms": "Ge2–O6", "group": "O(Ge), which leaves", "length_ang": 1.837, "bond_order": 0.63, "charge": -0.9, "hydrogen_bonds_accepted": 1}, {"atoms": "Ge2–O1", "group": "OH", "length_ang": 1.905, "bond_order": 0.56, "charge": -0.87, "hydrogen_bonds_accepted": 1, "angle_from_the_leaving_atom": 92}, {"atoms": "Ge2–O3", "group": "OH", "length_ang": 1.823, "bond_order": 0.71, "charge": -0.9, "hydrogen_bonds_accepted": 0, "angle_from_the_leaving_atom": 116}, {"atoms": "Ge2–O4", "group": "O(Ge)", "length_ang": 1.86, "bond_order": 0.61, "charge": -0.97, "hydrogen_bonds_accepted": 0, "angle_from_the_leaving_atom": 93}, {"atoms": "Ge2–O9", "group": "OH", "length_ang": 1.837, "bond_order": 0.66, "charge": -0.85, "hydrogen_bonds_accepted": 1, "angle_from_the_leaving_atom": 115}], "imaginary_modes_counted_as_real_per_cm": ["21i"]}, {"point": "saddle 3", "what": "Between the two ends of its descents, H27 moves from O11 to O6.", "unstable_mode_per_cm": "589i", "that_mode_mostly_changes": ["O6–H27", "O11–H27"], "free_energy_at_25_C_kJ_per_mol": {"ωB97M-V": 60.7, "PBE0-D3(BJ)": 58.1, "r²SCAN-D4": 42.8, "LC-ωPBE-D3(BJ)": 63.1, "ωB97M-V in C-PCM": 55.3}, "energy_without_thermal_terms_by_ωB97M-V_kJ_per_mol": 7.4, "note": "By ωB97M-V, with the thermal terms, it lies under a neighbouring minimum, and so is no barrier from that side.", "centre": "Ge2", "centre's_charge": 1.7, "centre's_neighbours": [{"atoms": "Ge2–O6", "group": "OH(Ge), which leaves", "length_ang": 1.864, "bond_order": 0.58, "charge": -0.83, "hydrogen_bonds_accepted": 0}, {"atoms": "Ge2–O1", "group": "OH", "length_ang": 1.891, "bond_order": 0.58, "charge": -0.87, "hydrogen_bonds_accepted": 1, "angle_from_the_leaving_atom": 86}, {"atoms": "Ge2–O3", "group": "OH", "length_ang": 1.824, "bond_order": 0.71, "charge": -0.89, "hydrogen_bonds_accepted": 0, "angle_from_the_leaving_atom": 125}, {"atoms": "Ge2–O4", "group": "O(Ge)", "length_ang": 1.812, "bond_order": 0.69, "charge": -0.93, "hydrogen_bonds_accepted": 1, "angle_from_the_leaving_atom": 113}, {"atoms": "Ge2–O9", "group": "OH", "length_ang": 1.87, "bond_order": 0.6, "charge": -0.89, "hydrogen_bonds_accepted": 0, "angle_from_the_leaving_atom": 88}], "other_changing_bonds": [{"atoms": "O6–H27", "length_ang": 1.209, "bond_order": 0.41}, {"atoms": "O11–H27", "length_ang": 1.209, "bond_order": 0.42}]}, {"point": "intermediate 3", "what": "an adduct", "molecules": "Ge₃H₁₀O₅ + 3 H₂O", "free_energy_at_25_C_kJ_per_mol": {"ωB97M-V": 33.5, "PBE0-D3(BJ)": 38.9, "r²SCAN-D4": 28.1, "LC-ωPBE-D3(BJ)": 38.6, "ωB97M-V in C-PCM": 31.1}, "energy_without_thermal_terms_by_ωB97M-V_kJ_per_mol": -26.0, "centre": "Ge2", "centre's_charge": 1.71, "centre's_neighbours": [{"atoms": "Ge2–O6", "group": "OH(Ge), which leaves", "length_ang": 2.048, "bond_order": 0.37, "charge": -0.78, "hydrogen_bonds_accepted": 0}, {"atoms": "Ge2–O1", "group": "OH", "length_ang": 1.81, "bond_order": 0.7, "charge": -0.84, "hydrogen_bonds_accepted": 1, "angle_from_the_leaving_atom": 85}, {"atoms": "Ge2–O3", "group": "OH", "length_ang": 1.849, "bond_order": 0.65, "charge": -0.92, "hydrogen_bonds_accepted": 0, "angle_from_the_leaving_atom": 176}, {"atoms": "Ge2–O4", "group": "O(Ge)", "length_ang": 1.796, "bond_order": 0.71, "charge": -0.93, "hydrogen_bonds_accepted": 1, "angle_from_the_leaving_atom": 87}, {"atoms": "Ge2–O9", "group": "OH", "length_ang": 1.803, "bond_order": 0.72, "charge": -0.87, "hydrogen_bonds_accepted": 0, "angle_from_the_leaving_atom": 83}]}, {"point": "saddle 4", "what": "Between the two ends of its descents, Ge2–O6 breaks.", "unstable_mode_per_cm": "80i", "that_mode_mostly_changes": ["Ge2–O6"], "free_energy_at_25_C_kJ_per_mol": {"ωB97M-V": 37.3, "PBE0-D3(BJ)": 40.2, "r²SCAN-D4": 33.4, "LC-ωPBE-D3(BJ)": 42.3, "ωB97M-V in C-PCM": 36.1}, "energy_without_thermal_terms_by_ωB97M-V_kJ_per_mol": -22.8, "centre": "Ge2", "centre's_charge": 1.73, "centre's_neighbours": [{"atoms": "Ge2–O6", "group": "OH(Ge), which leaves", "length_ang": 2.408, "bond_order": 0.19, "charge": -0.83, "hydrogen_bonds_accepted": 0}, {"atoms": "Ge2–O1", "group": "OH", "length_ang": 1.805, "bond_order": 0.71, "charge": -0.9, "hydrogen_bonds_accepted": 0, "angle_from_the_leaving_atom": 170}, {"atoms": "Ge2–O3", "group": "OH", "length_ang": 1.793, "bond_order": 0.73, "charge": -0.83, "hydrogen_bonds_accepted": 1, "angle_from_the_leaving_atom": 78}, {"atoms": "Ge2–O4", "group": "O(Ge)", "length_ang": 1.765, "bond_order": 0.78, "charge": -0.93, "hydrogen_bonds_accepted": 0, "angle_from_the_leaving_atom": 82}, {"atoms": "Ge2–O8", "group": "OH", "length_ang": 1.793, "bond_order": 0.74, "charge": -0.83, "hydrogen_bonds_accepted": 1, "angle_from_the_leaving_atom": 81}]}, {"point": "the products' complex", "molecules": "Ge₂H₆O₄ + GeH₄O + 3 H₂O", "free_energy_at_25_C_kJ_per_mol": {"ωB97M-V": 18.4, "PBE0-D3(BJ)": 12.4, "r²SCAN-D4": 11.6, "LC-ωPBE-D3(BJ)": 17.8, "ωB97M-V in C-PCM": 17.9}, "energy_without_thermal_terms_by_ωB97M-V_kJ_per_mol": -34.6, "centre": "Ge2", "centre's_charge": 1.77, "centre's_neighbours": [{"atoms": "Ge2–O6", "group": "OH(Ge), which leaves", "length_ang": 3.689, "bond_order": 0, "charge": -0.85, "hydrogen_bonds_accepted": 1}, {"atoms": "Ge2–O1", "group": "OH", "length_ang": 1.768, "bond_order": 0.8, "charge": -0.9, "hydrogen_bonds_accepted": 0}, {"atoms": "Ge2–O3", "group": "OH", "length_ang": 1.781, "bond_order": 0.76, "charge": -0.88, "hydrogen_bonds_accepted": 0}, {"atoms": "Ge2–O4", "group": "O(Ge)", "length_ang": 1.771, "bond_order": 0.75, "charge": -0.92, "hydrogen_bonds_accepted": 1}, {"atoms": "Ge2–O8", "group": "OH", "length_ang": 1.768, "bond_order": 0.8, "charge": -0.9, "hydrogen_bonds_accepted": 0}]}], "barrier": {"at_25_C_kJ_per_mol": {"ωB97M-V": 66.2, "PBE0-D3(BJ)": 61.0, "r²SCAN-D4": 47.1, "LC-ωPBE-D3(BJ)": 67.4, "ωB97M-V in C-PCM": 67.5}, "range_over_the_methods_kJ_per_mol": 20.4, "that_range_as_percent_of_ωB97M-V's_barrier": 31, "by_ωB97M-V_it_runs": "from the separate reactants to intermediate 2", "its_parts_by_ωB97M-V_kJ_per_mol": {"energy_in_a_vacuum": -20.6, "the_continuum": 20.2, "zero_point_energy": 12.1, "thermal_enthalpy": -5.9, "minus_T_times_entropy": 60.3}, "the_same_rise_by_the_structures'_B3LYP-D4_kJ_per_mol": 62.0}, "rates": [{"celsius": 25, "barrier_by_ωB97M-V_kJ_per_mol": 66.2, "log10_of_the_rate_per_second_in_pure_water": {"ωB97M-V": 1.2, "PBE0-D3(BJ)": 2.1, "r²SCAN-D4": 4.5, "LC-ωPBE-D3(BJ)": 1.0, "ωB97M-V in C-PCM": 1.0}}, {"celsius": 80, "barrier_by_ωB97M-V_kJ_per_mol": 77.2, "log10_of_the_rate_per_second_in_pure_water": {"ωB97M-V": 1.4, "PBE0-D3(BJ)": 2.2, "r²SCAN-D4": 4.3, "LC-ωPBE-D3(BJ)": 1.3, "ωB97M-V in C-PCM": 1.3}}, {"celsius": 160, "barrier_by_ωB97M-V_kJ_per_mol": 93.3, "log10_of_the_rate_per_second_in_pure_water": {"ωB97M-V": 1.7, "PBE0-D3(BJ)": 2.3, "r²SCAN-D4": 4.0, "LC-ωPBE-D3(BJ)": 1.6, "ωB97M-V in C-PCM": 1.5}}], "another_path": {"mechanism": "associative: the centre takes a new group, and the bond breaks afterwards", "points": ["the reactants' complex", "saddle 1", "intermediate 1", {"point": "saddle 5", "what": "Between the two ends of its descents, H23 moves from O9 to O8, H26 moves from O8 to O11 and H27 moves from O11 to O6.", "unstable_mode_per_cm": "510i", "that_mode_mostly_changes": ["O8–H26", "O11–H26"], "free_energy_at_25_C_kJ_per_mol": {"ωB97M-V": 68.1, "PBE0-D3(BJ)": 62.7, "r²SCAN-D4": 46.4, "LC-ωPBE-D3(BJ)": 66.4, "ωB97M-V in C-PCM": 70.1}, "energy_without_thermal_terms_by_ωB97M-V_kJ_per_mol": 14.0, "centre": "Ge2", "centre's_charge": 1.7, "centre's_neighbours": [{"atoms": "Ge2–O6", "group": "O(Ge), which leaves", "length_ang": 1.833, "bond_order": 0.63, "charge": -0.91, "hydrogen_bonds_accepted": 1}, {"atoms": "Ge2–O1", "group": "OH", "length_ang": 1.813, "bond_order": 0.72, "charge": -0.9, "hydrogen_bonds_accepted": 0, "angle_from_the_leaving_atom": 115}, {"atoms": "Ge2–O3", "group": "OH", "length_ang": 1.818, "bond_order": 0.7, "charge": -0.88, "hydrogen_bonds_accepted": 0, "angle_from_the_leaving_atom": 117}, {"atoms": "Ge2–O4", "group": "O(Ge)", "length_ang": 1.881, "bond_order": 0.57, "charge": -0.93, "hydrogen_bonds_accepted": 1, "angle_from_the_leaving_atom": 92}, {"atoms": "Ge2–O9", "group": "OH", "length_ang": 1.919, "bond_order": 0.54, "charge": -0.85, "hydrogen_bonds_accepted": 1, "angle_from_the_leaving_atom": 91}], "other_changing_bonds": [{"atoms": "O6–H27", "length_ang": 1.504, "bond_order": 0.2}, {"atoms": "O8–H23", "length_ang": 1.036, "bond_order": 0.64}, {"atoms": "O8–H26", "length_ang": 1.259, "bond_order": 0.38}, {"atoms": "O9–H23", "length_ang": 1.509, "bond_order": 0.2}, {"atoms": "O11–H26", "length_ang": 1.164, "bond_order": 0.46}, {"atoms": "O11–H27", "length_ang": 1.037, "bond_order": 0.64}]}, "intermediate 3", "saddle 4", "the products' complex"], "barrier_at_25_C_kJ_per_mol": {"ωB97M-V": 68.1, "PBE0-D3(BJ)": 62.7, "r²SCAN-D4": 46.4, "LC-ωPBE-D3(BJ)": 66.4, "ωB97M-V in C-PCM": 70.1}}, "net_reaction": {"about": "That bond's reaction with the neutral reagent, between separate molecules in the continuum with no explicit water, each at 1 mol/L but for water, which is pure. Against eight measured equilibria, ωB97M-V's net reactions are 28 kJ/mol (109%) too favourable for the four in which HF replaces a borate's OH, and 6 (47%) off on average for the rest.", "smiles": "O + [OH][Ge]([OH])([O][GeH3])[O][GeH3] >> [OH][GeH3] + [OH][Ge]([OH])([OH])[O][GeH3]", "free_energy_at_25_C_kJ_per_mol": {"ωB97M-V": -4.8, "PBE0-D3(BJ)": -5.3, "r²SCAN-D4": -6.7, "LC-ωPBE-D3(BJ)": -2.8, "CCSD(T)": -3.6, "ωB97M-V in C-PCM": -4.0}, "energy_without_thermal_terms_by_ωB97M-V_kJ_per_mol": 15.0}, "other_saddles_or_held_points": {"about": "These are the structures' own B3LYP-D4 energies, with no thermal terms, above the reactants' complex. None is on the paths above.", "list": [{"between": ["intermediate 2", "an adduct"], "is_a_saddle": true, "energy_kJ_per_mol": 57.2, "changing_bonds_ang": ["O–H 1.46", "O–H 1.22", "O–H 1.20", "O–H 1.05"]}, {"between": ["the reactants' complex", "intermediate 2"], "is_a_saddle": true, "energy_kJ_per_mol": 61.8, "changing_bonds_ang": ["Ge–O 1.95", "O–H 1.46", "O–H 1.24", "O–H 1.05", "O–H 1.19"]}, {"between": ["the products' complex", "intermediate 2"], "is_a_saddle": true, "energy_kJ_per_mol": 64.6, "changing_bonds_ang": ["Ge–O 1.94", "O–H 1.47", "O–H 1.16", "O–H 1.05", "O–H 1.27"]}, {"between": ["intermediate 1", "an adduct"], "is_a_saddle": true, "energy_kJ_per_mol": 66.7, "changing_bonds_ang": ["O–H 1.51", "O–H 1.51", "O–H 1.04", "O–H 1.17", "O–H 1.04", "O–H 1.26"]}]}, "starts_in_the_search": 10123, "series": ["Ge(OH)–OGeH₃, with OH or OGeH₃ on the centre, in which what changes is the number of OGeH₃ groups on the centre", "Ge(OGeH₃)(OH)₂–OGeH₃ with each etchant"], "structures_ang": {"the separate cluster": ["O -1.786 -1.511 1.162", "Ge -1.208 -0.188 0.117", "O -2.558 0.768 -0.544", "O -0.301 -1.041 -1.124", "Ge 1.072 -0.433 -2.169", "O -0.264 1.023 0.970", "Ge 1.328 0.839 1.852", "H -2.371 -1.189 1.867", "H -3.174 0.222 -1.059", "H 2.265 -0.164 -1.240", "H 1.317 -1.597 -3.135", "H 0.587 0.843 -2.875", "H 1.743 -0.637 1.767", "H 1.042 1.293 3.290", "H 2.304 1.771 1.123"], "the reactants' complex": ["O 1.491 -1.865 0.633", "Ge 1.218 -0.127 0.842", "O 0.180 0.254 2.229", "O 2.753 0.646 1.199", "Ge 4.045 1.275 0.072", "O 0.514 0.490 -0.673", "Ge 0.070 2.222 -1.086", "O -3.217 0.182 -0.395", "O -2.217 -0.986 1.848", "O -0.975 -2.967 0.299", "O -1.290 -1.184 -1.821", "H 0.626 -2.347 0.524", "H -0.709 -0.179 2.148", "H 5.347 0.635 0.573", "H 3.682 0.843 -1.356", "H 4.039 2.801 0.242", "H 1.325 3.075 -0.855", "H -0.339 2.134 -2.559", "H -1.092 2.625 -0.165", "H -2.604 -0.278 -1.017", "H -2.943 1.112 -0.425", "H -2.669 -0.517 1.098", "H -2.874 -1.068 2.555", "H -1.143 -2.516 -0.557", "H -1.466 -2.408 0.943", "H -0.552 -0.602 -1.510", "H -1.199 -1.250 -2.783"], "saddle 1": ["O -1.238 -0.466 -1.350", "Ge -1.280 0.420 0.206", "O -2.847 0.526 1.057", "O 0.139 0.174 1.246", "Ge 0.862 1.474 2.320", "O -1.101 2.103 -0.370", "Ge 0.093 2.778 -1.559", "O -1.735 -1.907 0.899", "O 1.242 -0.733 -2.581", "O 2.065 -1.379 0.014", "O 0.469 -3.478 0.676", "H -1.521 -1.388 -1.234", "H -3.183 1.435 0.989", "H 1.716 0.668 3.307", "H -0.305 2.209 2.995", "H 1.702 2.400 1.430", "H -0.456 2.514 -2.971", "H 1.447 2.083 -1.341", "H 0.149 4.277 -1.231", "H -0.942 -2.504 0.859", "H -2.034 -1.928 1.820", "H 0.341 -0.571 -2.215", "H 1.571 0.149 -2.815", "H 1.433 -0.781 0.477", "H 1.906 -1.182 -0.937", "H 0.384 -4.097 -0.065", "H 1.124 -2.795 0.374"], "intermediate 1": ["O -1.135 -0.421 -1.368", "Ge -1.271 0.299 0.278", "O -2.872 0.497 1.066", "O 0.151 0.113 1.346", "Ge 0.923 1.515 2.236", "O -1.065 2.029 -0.213", "Ge -0.071 2.743 -1.543", "O -1.716 -1.790 0.832", "O 1.415 -0.720 -2.428", "O 2.075 -1.488 0.174", "O 0.297 -3.488 0.542", "H -1.437 -1.343 -1.391", "H -3.127 1.432 1.009", "H 1.808 0.808 3.274", "H -0.199 2.338 2.883", "H 1.750 2.332 1.234", "H -0.776 2.461 -2.882", "H 1.336 2.122 -1.512", "H -0.033 4.247 -1.227", "H -0.960 -2.446 0.735", "H -2.022 -1.861 1.750", "H 0.498 -0.541 -2.112", "H 1.778 0.156 -2.626", "H 1.441 -0.886 0.631", "H 1.980 -1.238 -0.774", "H 0.199 -4.022 -0.262", "H 1.034 -2.848 0.349"], "saddle 2": ["O -1.046 -0.359 -1.410", "Ge -1.279 0.149 0.335", "O -2.856 0.547 1.152", "O 0.201 0.075 1.397", "Ge 0.985 1.564 2.104", "O -1.035 1.939 -0.098", "Ge -0.252 2.686 -1.530", "O -1.682 -1.705 0.697", "O 1.577 -0.769 -2.126", "O 1.870 -1.688 0.365", "O 0.145 -3.379 0.379", "H -1.336 -1.278 -1.527", "H -2.983 1.507 1.104", "H 1.945 0.968 3.150", "H -0.099 2.430 2.761", "H 1.759 2.311 1.007", "H -1.136 2.469 -2.774", "H 1.151 2.088 -1.745", "H -0.153 4.185 -1.186", "H -0.672 -2.720 0.504", "H -2.087 -1.809 1.572", "H 0.635 -0.531 -1.935", "H 2.016 0.079 -2.294", "H 1.321 -0.983 0.828", "H 1.914 -1.359 -0.578", "H 0.048 -3.799 -0.491", "H 1.048 -2.620 0.338"], "intermediate 2": ["O -2.100 -1.234 -0.453", "Ge -0.906 0.153 -0.978", "O -1.730 0.154 -2.604", "O 0.136 1.597 -1.517", "Ge 0.857 2.930 -0.556", "O 0.548 -0.955 -0.797", "Ge 2.130 -0.670 -1.672", "O 0.346 0.636 2.605", "O -1.406 1.033 0.555", "O -1.613 -2.695 1.677", "O 0.737 -1.707 1.607", "H -2.291 -1.817 -1.203", "H -1.325 0.849 -3.146", "H 1.814 3.645 -1.529", "H -0.256 3.887 -0.083", "H 1.636 2.364 0.647", "H 1.814 -0.372 -3.143", "H 2.851 -2.019 -1.501", "H 2.900 0.463 -0.980", "H -0.267 0.903 1.870", "H 0.671 -0.804 2.085", "H -2.154 0.566 0.960", "H 1.113 1.224 2.518", "H -1.883 -2.145 0.876", "H -2.159 -2.377 2.413", "H -0.178 -2.161 1.754", "H 0.715 -1.447 0.596"], "saddle 3": ["O 1.722 0.653 0.447", "Ge 0.278 -0.394 1.074", "O 1.263 -0.981 2.492", "O -0.790 1.065 1.198", "Ge -2.415 1.078 2.025", "O 0.262 -1.173 -0.620", "Ge -0.502 -2.811 -1.015", "O 2.867 1.071 -1.920", "O -1.075 -1.588 1.565", "O -0.962 2.298 -1.214", "O 0.363 0.380 -2.469", "H 1.868 1.406 1.038", "H 2.143 -0.575 2.469", "H -2.266 0.493 3.437", "H -3.428 0.304 1.168", "H -2.755 2.578 2.069", "H 0.022 -3.043 -2.442", "H -2.026 -2.664 -0.982", "H 0.061 -3.825 -0.017", "H 3.537 0.394 -2.100", "H -0.143 1.166 -2.097", "H -0.849 -2.029 2.396", "H 2.546 0.891 -0.992", "H -0.879 1.914 -0.301", "H -0.486 3.142 -1.183", "H 1.321 0.665 -2.468", "H 0.323 -0.414 -1.558"], "intermediate 3": ["O 1.902 0.195 0.237", "Ge 0.527 -0.244 1.329", "O 1.424 0.403 2.811", "O -0.883 0.860 1.455", "Ge -2.630 0.373 1.208", "O -0.345 -0.975 -0.373", "Ge -0.138 -2.672 -1.084", "O 2.139 0.260 -2.481", "O 0.335 -1.950 1.879", "O -0.551 2.946 -0.329", "O -0.528 0.895 -2.202", "H 2.591 0.652 0.745", "H 0.814 0.540 3.551", "H -2.776 -1.104 1.595", "H -2.990 0.637 -0.261", "H -3.394 1.305 2.161", "H 1.330 -3.056 -0.884", "H -0.520 -2.487 -2.558", "H -1.117 -3.558 -0.311", "H 2.780 0.950 -2.709", "H -0.531 1.700 -1.631", "H 0.774 -2.067 2.736", "H 2.133 0.228 -1.493", "H -0.610 2.282 0.398", "H 0.319 3.359 -0.223", "H 0.411 0.792 -2.484", "H -0.467 -0.264 -1.084"], "saddle 4": ["O -1.308 -2.503 -0.541", "Ge -0.667 -0.955 0.132", "O -0.863 -0.065 -1.412", "O -1.719 -0.518 1.480", "Ge -3.395 0.199 1.418", "O 0.320 1.179 0.649", "Ge 0.183 1.949 2.305", "O 0.938 -1.530 0.686", "O 2.730 1.383 -0.565", "O 0.807 -0.937 -3.444", "O 2.754 -1.205 -1.482", "H -1.271 -3.219 0.111", "H -0.614 0.863 -1.267", "H -3.722 0.463 2.892", "H -3.325 1.486 0.583", "H -4.323 -0.850 0.783", "H 1.211 3.091 2.322", "H 0.503 0.869 3.350", "H -1.260 2.453 2.404", "H 2.182 -1.484 -0.737", "H 1.374 -0.848 1.222", "H 2.709 1.993 -1.318", "H 1.213 1.306 0.227", "H 0.466 -1.769 -3.807", "H 0.137 -0.656 -2.777", "H 2.807 0.479 -0.966", "H 2.135 -1.173 -2.249"], "the products' complex": ["O -0.951 -0.389 -2.531", "Ge -1.517 -0.888 -0.933", "O -2.738 -2.169 -1.134", "O -0.169 -1.657 -0.079", "Ge -0.207 -2.858 1.308", "O -0.361 1.818 1.291", "Ge 0.239 1.017 2.820", "O -2.222 0.443 -0.008", "O 1.619 2.003 -0.580", "O -0.186 2.202 -2.609", "O 2.285 -0.601 -0.612", "H -0.678 0.569 -2.567", "H -3.545 -1.855 -1.573", "H -0.688 -4.193 0.721", "H 1.252 -2.901 1.773", "H -1.166 -2.301 2.369", "H 1.219 -0.097 2.424", "H -1.038 0.479 3.476", "H 0.922 2.099 3.675", "H 1.405 -1.016 -0.433", "H -1.522 0.973 0.479", "H 1.957 1.066 -0.612", "H 0.377 1.959 0.647", "H 0.534 2.222 -1.931", "H 0.247 2.425 -3.447", "H 2.393 2.571 -0.446", "H 2.538 -0.920 -1.491"], "saddle 5": ["O -0.629 1.684 1.882", "Ge -0.275 0.905 0.284", "O -1.012 1.317 -1.326", "O -1.621 -0.382 0.554", "Ge -2.456 -1.338 -0.726", "O 1.047 -0.364 0.301", "Ge 0.914 -1.936 1.227", "O 2.487 2.007 -2.080", "O 1.002 2.300 -0.041", "O -2.528 -0.290 3.037", "O 2.501 -0.388 -1.779", "H -1.274 1.160 2.394", "H -0.516 2.033 -1.753", "H -1.432 -1.767 -1.793", "H -3.037 -2.560 0.009", "H -3.579 -0.484 -1.342", "H 0.063 -2.928 0.421", "H 0.320 -1.627 2.607", "H 2.378 -2.399 1.318", "H 2.001 2.289 -2.873", "H 2.030 -0.856 -2.489", "H 1.555 2.455 0.739", "H 1.877 2.207 -1.267", "H -2.250 -0.453 2.093", "H -1.984 -0.895 3.562", "H 2.519 0.750 -2.024", "H 1.902 -0.438 -0.934"]}, "run_times": ["search by a learned potential (OrbMol-v2) plus a model of solvation (27 atoms): 791 s on 32 vCPUs (AMD EPYC).", "convergence of saddles, with the descents to their ends, by B3LYP-D4 in C-PCM water, in PySCF, 9 runs (27 atoms): 520 to 1,101 s each on 16 vCPUs (AMD EPYC, Intel Xeon).", "relaxation of the lowest candidates by B3LYP-D4 in C-PCM water, in PySCF, 5 runs (27 atoms): 456 to 700 s each on 16 vCPUs (AMD EPYC).", "vibrations by B3LYP-D4 in C-PCM water, in PySCF, 10 runs (27 atoms): 568 to 1,038 s each on 32 vCPUs (AMD EPYC).", "search by a learned potential (OrbMol-v2) plus a model of solvation, 3 runs (12 to 15 atoms): 112 to 287 s each on 16 vCPUs (AMD EPYC).", "relaxation of the lowest candidates by B3LYP-D4 in C-PCM water, in PySCF (15 atoms): 346 s on 8 vCPUs (Intel Xeon).", "vibrations by B3LYP-D4 in C-PCM water, in PySCF, 2 runs (12 to 15 atoms): 163 to 183 s each on 16 vCPUs (AMD EPYC).", "relaxation of the lowest candidates by B3LYP-D4 in C-PCM water, in PySCF, 4 runs (3 to 12 atoms): 17 to 258 s each on 4 vCPUs (AMD EPYC).", "vibrations by B3LYP-D4 in C-PCM water, in PySCF, 3 runs (3 to 12 atoms): 7 to 235 s each on 4 vCPUs (AMD EPYC, Intel Xeon).", "search by a learned potential (OrbMol-v2) plus a model of solvation, 2 runs (3 to 6 atoms): 10 to 14 s each on 4 vCPUs (AMD EPYC).", "def2-TZVPD single points in PySCF, in four functionals in SMD water, and in ωB97M-V also in C-PCM and a vacuum, 10 runs (27 atoms): 682 to 835 s each on 8 vCPUs (AMD EPYC, Intel Xeon).", "def2-TZVPD single points in PySCF, in four functionals in SMD water, and in ωB97M-V also in C-PCM and a vacuum, 5 runs (3 to 15 atoms): 18 to 378 s each on 4 vCPUs (AMD EPYC)."]}